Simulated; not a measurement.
{"formula": "YbCd6", "space_group": "I23", "property": "formation and cohesive energy", "units": {"formation energy": "eV per atom", "cohesive energy": "eV per atom"}, "notes": ["These energies are for 0 K, without zero-point motion, and without spin–orbit coupling unless their method names it.", "In the real crystal, the Cd₄ tetrahedron at the centre of each cluster takes several orientations at random. Here they all have the same idealised one, with corners on the threefold axes.", "A method without structure_from relaxed the crystal itself. Its time sums all of its runs on this crystal, with any search of magnetic orders. A method with structure_from starts from that ground state, whose runs its time leaves out, and so does one with relaxed_again_from, which then relaxes the crystal by its own method. Runs on elements and free atoms, which many crystals share, are mostly left out too. Machines differ, so like runs' times can differ severalfold. K-points are counted before symmetry."], "notes_on_several_methods": [{"methods": ["r²SCAN", "r²SCAN+D3", "r²SCAN+D4", "r²SCAN+rVV10", "r²SCAN+rVV10, corrected for spin–orbit coupling", "r²SCAN, corrected for spin–orbit coupling"], "note": "r²SCAN binds trivalent Yb too weakly, by about 0.6 eV for each Yb atom beyond its usual error, and a compound of divalent Yb too weakly as well, in our tests against measurement. It also puts Yb's filled 4f levels too high, which narrows the gap of a compound of divalent Yb or closes it."}], "calculated": {"the local density approximation": [{"method": "LDA", "program": "our DFT code", "notes": ["Its PAW files were made for PBE, and in tests two programs' LDA formation energies typically differed by 0.01 eV per atom, and by 0.02 in oxides."], "values": {"formation energy": -0.234}, "vCPU_hours": 28, "longest_run": "Our DFT code, LDA single point with band energies (84 atoms, 3×3×3 k-mesh, bands at 25 k-points): 53 min on 16 vCPUs (AMD EPYC)"}], "GGAs": [{"method": "BLYP", "program": "our DFT code", "values": {"formation energy": -0.171}, "vCPU_hours": 25, "longest_run": "Our DFT code, BLYP relaxation (84 atoms, 3×3×3 k-mesh, 6 steps): 35 min on 16 vCPUs (Intel Xeon)"}, {"method": "PBE", "program": "our DFT code", "values": {"formation energy": -0.194}, "vCPU_hours": 17, "longest_run": "Our DFT code, PBE relaxation (84 atoms, 3×3×3 k-mesh, 6 steps): 19 min on 16 vCPUs (AMD EPYC)"}, {"method": "PBEsol", "program": "our DFT code", "values": {"formation energy": -0.215}, "vCPU_hours": 16, "longest_run": "Our DFT code, PBEsol single point with band energies (84 atoms, 3×3×3 k-mesh, bands at 25 k-points): 18 min on 16 vCPUs (AMD EPYC)"}, {"method": "revPBE", "program": "our DFT code", "values": {"formation energy": -0.183}, "vCPU_hours": 23, "longest_run": "Our DFT code, revPBE single point with band energies (84 atoms, 3×3×3 k-mesh, bands at 25 k-points): 31 min on 16 vCPUs (AMD EPYC)"}, {"method": "RPBE", "program": "our DFT code", "values": {"formation energy": -0.178}, "vCPU_hours": 23, "longest_run": "Our DFT code, RPBE single point with band energies (84 atoms, 3×3×3 k-mesh, bands at 25 k-points): 32 min on 16 vCPUs (AMD EPYC)"}], "GGAs with dispersion forces": [{"method": "PBE+D3", "program": "our DFT code", "values": {"formation energy": -0.203}, "vCPU_hours": 17, "longest_run": "Our DFT code, PBE+D3 single point with band energies (84 atoms, 3×3×3 k-mesh, bands at 25 k-points): 21 min on 16 vCPUs (AMD EPYC)"}, {"method": "revPBE+D3", "program": "our DFT code", "values": {"formation energy": -0.196}, "vCPU_hours": 16, "longest_run": "Our DFT code, revPBE+D3 single point with band energies (84 atoms, 3×3×3 k-mesh, bands at 25 k-points): 21 min on 16 vCPUs (AMD EPYC)"}], "meta-GGAs": [{"method": "r²SCAN", "program": "our DFT code", "values": {"formation energy": -0.228, "cohesive energy": 1.43}, "vCPU_hours": 38, "longest_run": "Our DFT code, r²SCAN single point with density of states (84 atoms, 3×3×3 k-mesh, 6×6×6 k-mesh for the density of states): 37 min on 16 vCPUs (AMD EPYC)"}, {"method": "r²SCAN+D3", "program": "our DFT code", "values": {"formation energy": -0.237}, "vCPU_hours": 39, "longest_run": "Our DFT code, r²SCAN+D3 relaxation (84 atoms, 3×3×3 k-mesh, 6 steps): 50 min on 16 vCPUs (Intel Xeon)"}, {"method": "r²SCAN+D4", "program": "our DFT code", "values": {"formation energy": -0.23}, "vCPU_hours": 31, "longest_run": "Our DFT code, r²SCAN+D4 relaxation (84 atoms, 3×3×3 k-mesh, 6 steps): 31 min on 16 vCPUs (AMD EPYC)"}, {"method": "r²SCAN+rVV10", "program": "our DFT code", "values": {"formation energy": -0.235, "cohesive energy": 1.69}, "vCPU_hours": 31, "longest_run": "Our DFT code, r²SCAN+rVV10 relaxation (84 atoms, 3×3×3 k-mesh, 6 steps): 29 min on 16 vCPUs (AMD EPYC)"}, {"method": "r²SCAN+rVV10, corrected for spin–orbit coupling", "program": "our DFT code", "structure_from": "r²SCAN+rVV10", "spin_orbit_shift_from": {"formation energy": "r²SCAN+rVV10+SOC in our DFT code"}, "values": {"formation energy": -0.235}, "vCPU_hours": 68, "longest_run": "Our DFT code, r²SCAN+rVV10+SOC single point with density of states (84 atoms, 3×3×3 k-mesh, 6×6×6 k-mesh for the density of states): 2.1 h on 32 vCPUs (AMD EPYC)"}, {"method": "r²SCAN, corrected for spin–orbit coupling", "program": "our DFT code", "structure_from": "r²SCAN", "spin_orbit_shift_from": {"formation energy": "r²SCAN+SOC in our DFT code"}, "values": {"formation energy": -0.229}, "vCPU_hours": 106, "longest_run": "Our DFT code, r²SCAN+SOC single point with density of states (84 atoms, 3×3×3 k-mesh, 6×6×6 k-mesh for the density of states): 3.3 h on 32 vCPUs (AMD EPYC)"}], "hybrid functionals": [{"method": "HSE06", "program": "our DFT code", "values": {"formation energy": -0.202}, "vCPU_hours": 339, "longest_run": "Our DFT code, HSE06 relaxation (84 atoms, 2×2×2 k-mesh, 5 steps): 8.9 h on 32 vCPUs (Intel Xeon)"}, {"method": "HSE06+D3", "program": "our DFT code", "values": {"formation energy": -0.225}, "vCPU_hours": 182, "longest_run": "Our DFT code, HSE06+D3 relaxation (84 atoms, 2×2×2 k-mesh, 6 steps): 5.0 h on 32 vCPUs (AMD EPYC)"}, {"method": "HSEsol", "program": "our DFT code", "values": {"formation energy": -0.217}, "vCPU_hours": 161, "longest_run": "Our DFT code, HSEsol relaxation (84 atoms, 2×2×2 k-mesh, 6 steps): 4.3 h on 32 vCPUs (AMD EPYC)"}, {"method": "PBE0", "program": "our DFT code", "values": {"formation energy": -0.206}, "vCPU_hours": 234, "longest_run": "Our DFT code, PBE0 relaxation (84 atoms, 2×2×2 k-mesh, 5 steps): 6.5 h on 32 vCPUs (AMD EPYC)"}, {"method": "r²SCAN0", "program": "our DFT code", "values": {"formation energy": -0.235}, "vCPU_hours": 240, "longest_run": "Our DFT code, r²SCAN0 relaxation (84 atoms, 2×2×2 k-mesh, 6 steps): 6.8 h on 32 vCPUs (AMD EPYC)"}, {"method": "r²SCANh", "program": "our DFT code", "values": {"formation energy": -0.234}, "vCPU_hours": 289, "longest_run": "Our DFT code, r²SCANh relaxation (84 atoms, 2×2×2 k-mesh, 4 steps): 8.1 h on 32 vCPUs (Intel Xeon)"}, {"method": "HSE06, corrected for spin–orbit coupling", "program": "our DFT code", "structure_from": "HSE06", "spin_orbit_shift_from": {"formation energy": "r²SCAN+SOC in our DFT code"}, "values": {"formation energy": -0.2}, "vCPU_hours": 105, "longest_run": "Our DFT code, r²SCAN+SOC single point with density of states (84 atoms, 3×3×3 k-mesh, 6×6×6 k-mesh for the density of states): 3.3 h on 32 vCPUs (Intel Xeon)"}]}, "without_a_value": [{"methods": ["B3LYP in our DFT code", "AM05 in VASP", "BEEF-vdW in VASP", "vdW-DF2 in VASP", "rev-vdW-DF2 in VASP", "optB86b-vdW in VASP", "optB88-vdW in VASP", "vdW-DF-cx in VASP", "vdW-DF3-opt2 in VASP", "rVV10 in VASP", "LAK in VASP", "r²SCAN in VASP", "SCAN in VASP", "revTPSS in VASP", "MS2 in VASP", "OFR2 in VASP"], "why": "It gave no result. It was stopped before it finished."}], "notes_on_the_results": {"notes": ["The starting structure is one of 1971 from the Crystallography Open Database, in which we moved one misplaced Cd site, with 84 atoms in the primitive cell."]}}